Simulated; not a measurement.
{"formula": "La4Ni3O10", "space_group": "Cmce", "property": "sound speeds, the Debye temperature, and rough estimates of the thermal conductivity", "method": {"name": "Christoffel's equation for sound, starting from the crystal as relaxed in r²SCAN+rVV10", "program": "dft", "in_general": "The elastic constants, from strained cells in the ground state's own method, give the speeds and the Debye temperature. Cahill's model gives the conductivity of a glass, and Slack's formula a rough one for the crystal, with no scattering calculated and the anharmonicity guessed from Poisson's ratio. In our test on 51 measured crystals, with r²SCAN's elastic constants, Slack's was typically off by a factor of 2.6, either way. The ground state's own program gives the stresses. Our own scripts fit the elastic constants to them, and apply the published formulas.", "caveats": ["The ground state's runs didn't search the filling of the open d or f shell, so a state of lower energy, perhaps with a gap, may have been missed."]}, "values": {"longitudinal_sound_speed_of_a_polycrystal_in_km/s": null, "shear_sound_speed_of_a_polycrystal_in_km/s": null, "Debye_mean_of_the_sound_speeds_in_km/s": null, "highest_sound_speed_in_any_direction_in_km/s": null, "lowest_sound_speed_in_any_direction_in_km/s": null, "acoustic_impedance_of_a_polycrystal_in_MRayl": null, "Debye_temperature_from_the_elastic_constants_in_K": null, "least_lattice_thermal_conductivity_at_300_K_by_Cahill's_model_in_W/(m_K)": null, "lattice_thermal_conductivity_at_300_K_by_Slack's_formula_in_W/(m_K)": null}, "structure": {"cell": {"a": 5.39, "b": 27.774, "c": 5.475}, "sites": [["La", "8f", 0, 0.0676, 0.4989], ["La", "8f", 0, 0.1986, 0.4906], ["Ni", "4a", 0, 0, 0], ["Ni", "8f", 0, 0.1387, 0.9984], ["O", "8e", 0.25, 0.0093, 0.25], ["O", "8e", 0.25, 0.1325, 0.25], ["O", "8e", 0.25, 0.3542, 0.25], ["O", "8f", 0, 0.0676, 0.9401], ["O", "8f", 0, 0.2161, 0.0376]], "relaxed_in": "r²SCAN+rVV10", "starting_structure": "a measured one from the Crystallography Open Database"}, "notes_on_the_results": {"notes": ["Sound, from the elastic constants by the DFT code's r²SCAN+rVV10: not settled. A strained cell lies 1.3 meV per atom lower than it would if its stress were linear in the strain, so the stresses give no reliable elastic constants. That can happen where a strain lets an open shell's orbitals or spins settle into another state, or where the crystal is near an instability."]}, "run_times": {"this_calculation": ["r²SCAN+rVV10 relaxation in a fixed cell for the elastic constants, 7 runs (34 atoms, 9×9×9 k-mesh, spin-polarised): from 29 min (7 steps) to 1.9 h (11 steps) on 16 vCPUs, summing to 8.7 h.", "r²SCAN+rVV10 single point for the elastic constants (34 atoms, 9×9×9 k-mesh, spin-polarised): 4.2 min on 16 vCPUs (AMD EPYC).", "Together these used 141 vCPU-hours."]}}